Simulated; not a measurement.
{"property": "the equilibrium shape of a monolayer island, and the repulsion between steps, from series of vicinal faces", "crystal": "fcc Co", "terrace": "(100)", "series": ["Steps on fcc Co(100), by the step's direction"], "method": "Plane-wave PAW DFT in VASP 6.6.1, in r²SCAN+rVV10, PBEsol, RPBE and LDA, with the dataset Co (made for PBE), a cutoff of 400 eV and 0.3 eV of first-order Methfessel–Paxton smearing, from which the energies are extrapolated to none. In rVV10, b is 11.95. PBEsol relaxed the atoms, keeping their symmetry, until no force passed 0.009 eV/Å, with rough real-space projectors and 20 to 72 k-points in the whole zone. Each method's energy is a single point on that structure, stretched to the method's own bulk lattice, on 100 to 392 k-points in PBEsol and as dense a mesh in the others. Each slab's energy includes a small correction for the truncation of its Ewald sum. The runs began ferromagnetic, with collinear spins. There is no spin–orbit, zero-point or thermal term. No reconstruction was tried, though some real faces and edges have one. The slabs are about 18 Å thick.", "definitions": "A step's energy is that of a vicinal face, which is a regular staircase of steps one layer high, less that of its terraces, from flat slabs, for each length of step. Where an edge can end in several ways the lowest counts. Elastic and dipolar forces between steps add a strength over the squared width to the lone step's energy. The fit takes that form. Its ± adds in quadrature its standard error, from few points, and its change when the terraces' energy comes from the two flat slabs of the nearest thicknesses in place of a line through all. It leaves out other errors that the points share. These terraces are narrow, and electronic interactions, which can have either sign, may outweigh that term, so a strength isn't resolved if it's within about three errors of zero, or if the energies change little more with the width than in the numerical checks. The ratios and the shape use each step's widest terraces, and not the fit. The shape is Wulff's construction for a large island one layer high at 0 K, from these directions alone. At real temperatures kinks round its corners.", "known_errors": "This method missed our check against eight ratios of step energies from measured island shapes, which are at finite temperature. r²SCAN+rVV10's median error was 14% (PBEsol 12%, LDA 10%, RPBE 21%), against our mark of 5%, and 15% for guessing that all steps are alike. It was within 7% on Cu(111), Cu(100), Al(111) and Pb(111), and 22% high on Pt(111). Those figures are for Al's first slabs, which were 18 Å thick. At 24 Å, with a denser k-mesh and wider smearing, r²SCAN+rVV10's ratio for Al(111) goes from 3% low to 7% low, which puts the wrong step lowest. In PBEsol tests, steps' energies on Cu(111), Cu(100), Ru(0001), Mo(110) and Ir(111) stayed within ±1.5% in slabs 16 to 24 Å thick. Al's were up to 17% higher at 18 Å than at 24 Å with a denser k-mesh and wider smearing. From 24 to 36 Å, four of Al's then stayed within ±3%. One on Ir(110) varied by ±9% from 18 to 30 Å, one on Pb(100) by ±10% from 18 to 24 Å, and one on Pb(111) by ±13% from 18 to 36 Å. On wide terraces of Cu and Ag, a k-mesh 1.7 times as dense each way moved them by 1 to 3%. So a ratio within about 5% of one isn't resolved. For cobalt, r²SCAN+rVV10 may be unreliable. Unlike PBEsol, RPBE and the LDA, it puts the fcc crystal below the hcp one in our runs, and its energies of steps on fcc Co(100) are 53 to 71% above PBEsol's.", "steps": {"the step along [010]": {"vicinal_faces": ["(301)", "(401)", "(501)", "(701)"], "terraces'_widths_in_PBEsol_ang": [5.2, 6.9, 8.7, 12.1], "energies_meV_per_ang": {"r²SCAN+rVV10": [179.3, 180.4, 181.6, 182.7], "PBEsol": [115.3, 119.4, 118.0, 117.4], "RPBE": [99.8, 103.4, 103.3, 102.9], "LDA": [120.7, 123.5, 121.6, 121.0]}, "each_one's_largest_change_in_PBEsol_on_a_thinner_slab_or_a_coarser_k_mesh_meV_per_ang": [2.0, 0.8, 1.0, 1.1], "fitted_lone_step's_energy_meV_per_ang": {"r²SCAN+rVV10": "183.2 ± 1.3", "PBEsol": "119.0 ± 1.8", "RPBE": "104.5 ± 1.2", "LDA": "121.9 ± 1.7"}, "fitted_strength_of_repulsion_meV_ang": {"r²SCAN+rVV10": "-114 ± 27", "PBEsol": "-74 ± 77", "RPBE": "-114 ± 55", "LDA": "-11 ± 66"}, "sides_that_symmetry_makes_alike": 4, "share_of_the_island's_outline_percent": {"r²SCAN+rVV10": 17, "PBEsol": 7, "RPBE": 4, "LDA": 4}}, "the step along [011]": {"vicinal_faces": ["(3 -1 1)", "(5 -1 1)", "(7 -1 1)", "(11 -1 1)"], "terraces'_widths_in_PBEsol_ang": [3.7, 6.1, 8.6, 13.5], "energies_meV_per_ang": {"r²SCAN+rVV10": [130.7, 142.4, 145.3, 145.1], "PBEsol": [77.2, 90.1, 86.1, 86.9], "RPBE": [64.0, 75.2, 75.3, 74.7], "LDA": [81.0, 92.7, 88.7, 88.2]}, "each_one's_largest_change_in_PBEsol_on_a_thinner_slab_or_a_coarser_k_mesh_meV_per_ang": [0.7, 0.8, 0.5, 1.7], "fitted_lone_step's_energy_meV_per_ang": {"r²SCAN+rVV10": "147.6 ± 1.5", "PBEsol": "89.6 ± 2.9", "RPBE": "77.4 ± 1.6", "LDA": "91.3 ± 3.0"}, "fitted_strength_of_repulsion_meV_ang": {"r²SCAN+rVV10": "-229 ± 27", "PBEsol": "-150 ± 70", "RPBE": "-181 ± 42", "LDA": "-118 ± 72"}, "sides_that_symmetry_makes_alike": 4, "share_of_the_island's_outline_percent": {"r²SCAN+rVV10": 83, "PBEsol": 93, "RPBE": 96, "LDA": 96}}}, "lowest_step": {"r²SCAN+rVV10": "the step along [011]", "PBEsol": "the step along [011]", "RPBE": "the step along [011]", "LDA": "the step along [011]"}, "ratios_of_energies_to_that_of_the step along [011]": {"the step along [010]": {"r²SCAN+rVV10": 1.26, "PBEsol": 1.35, "RPBE": 1.38, "LDA": 1.37}}, "island's_greatest_width_divided_by_its_least": {"r²SCAN+rVV10": 1.27, "PBEsol": 1.35, "RPBE": 1.38, "LDA": 1.37}, "bulk_lattices_ang": {"r²SCAN+rVV10": {"a": 3.503}, "PBEsol": {"a": 3.462}, "RPBE": {"a": 3.552}, "LDA": {"a": 3.426}}, "bulk_moments_muB": {"r²SCAN+rVV10": 1.88, "PBEsol": 1.62, "RPBE": 1.7, "LDA": 1.53}, "doubts": ["Some of these results are doubtful; see the notes after them."], "notes_on_the_results": {"doubts": ["Of the (301) face: The single points leave forces of up to 0.37 eV/Å in r²SCAN+rVV10, so relaxing further in that method would change the energy more than usual."]}, "run_times": ["r²SCAN+rVV10 fit of a bulk lattice, in VASP (1 atoms): 258 s on 16 vCPUs (AMD EPYC).", "PBEsol fit of a bulk lattice, in VASP (1 atoms): 46 s on 16 vCPUs (Intel Xeon).", "RPBE fit of a bulk lattice, in VASP (1 atoms): 104 s on 16 vCPUs (AMD EPYC).", "LDA fit of a bulk lattice, in VASP (1 atoms): 99 s on 16 vCPUs (AMD EPYC).", "PBEsol relaxation of a slab, in VASP, 9 runs (31 to 73 atoms): 1,175 to 4,062 s each on 32 vCPUs (AMD EPYC, Intel Xeon).", "r²SCAN+rVV10 single point of a slab, in VASP, 6 runs (31 to 73 atoms): 5,156 to 44,877 s each on 32 vCPUs (AMD EPYC, Intel Xeon).", "PBEsol relaxation of a slab, in VASP, 18 runs (5 to 30 atoms): 171 to 1,875 s each on 16 vCPUs (AMD EPYC, Intel Xeon).", "r²SCAN+rVV10 single point of a slab, in VASP, 14 runs (5 to 26 atoms): 587 to 11,012 s each on 16 vCPUs (AMD EPYC, Intel Xeon).", "PBEsol single point of a slab, in VASP, 15 runs (31 to 73 atoms): 1,755 to 15,888 s each on 32 vCPUs (AMD EPYC, Intel Xeon).", "PBEsol single point of a slab, in VASP, 23 runs (5 to 30 atoms): 265 to 4,279 s each on 16 vCPUs (AMD EPYC, Intel Xeon).", "RPBE single point of a slab, in VASP, 6 runs (31 to 73 atoms): 2,868 to 15,085 s each on 32 vCPUs (AMD EPYC, Intel Xeon).", "RPBE single point of a slab, in VASP, 13 runs (5 to 26 atoms): 239 to 3,549 s each on 16 vCPUs (AMD EPYC, Intel Xeon).", "LDA single point of a slab, in VASP, 6 runs (31 to 73 atoms): 2,553 to 14,125 s each on 32 vCPUs (AMD EPYC).", "LDA single point of a slab, in VASP, 14 runs (5 to 26 atoms): 192 to 3,329 s each on 16 vCPUs (AMD EPYC, Intel Xeon).", "PBEsol relaxation of a slab, in VASP, which ended unfinished, 2 runs (73 atoms): 7,412 to 7,444 s each on 32 vCPUs (AMD EPYC)."]}